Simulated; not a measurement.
{"formula": "La2YRhO6", "space_group": "P2_1/c", "property": "point defect", "of": {"defect": "Y vacancy"}, "method": {"name": "DD-RSH-CAM supercell at one k-point, with the atoms held where r²SCAN left them after a search in PBEsol, and corrected for its size", "program": "VASP 6.6.1, with our DFT code for the band gap and the permittivities, and pydefect 0.10.1 for the correction"}, "notes": ["Charges from +1 to −3 were calculated, in a supercell of 80 atoms whose images lie 11.4 Å apart. There, at one mean-value k-point, away from Γ, VASP relaxed 28 defect structures with PBEsol, and then, with r²SCAN, the best at each charge that the defect held. A relaxation stops, often at its first step in the second functional, once it is predicted to gain under 4 meV more in the first or 8 meV in the second, and that gain is counted. One that runs out of steps may have up to 50 meV left. The size correction (after Kumagai and Oba) uses a static permittivity of 21 to 23 by axis.", "At a charge of −1 or above, the vacancy's holes can bond the anions around it in many ways. So further starting structures brought those anions together, or moved one towards the empty site. The most promising new structures, if any, were also relaxed in r²SCAN, and count where it finds them clearly lower. A still lower one isn't ruled out.", "The remaining notes are on the crystal's structure and ground state.", "In our tests on compounds of Rh, Ir, Pd, Pt or Au with oxygen or a halogen, the gap in r²SCAN was typically 30 to 50% narrower than HSE06's, which may itself be too wide."], "caution": "Some of these results are doubtful; see the notes after them.", "structure": {"cell": {"a": 5.712, "b": 5.904, "c": 9.88, "beta": 124.25}, "sites": [["La", "4e", 0.2673, 0.0536, 0.7509], ["Y", "2a", 0, 0, 0], ["Rh", "2d", 0.5, 0, 0.5], ["O", "4e", 0.1536, 0.0382, 0.2612], ["O", "4e", 0.2649, 0.6949, 0.0554], ["O", "4e", 0.3678, 0.2098, 0.0563]], "relaxed_in": "r²SCAN", "starting_structure": "a calculated one from the Alexandria database"}, "values": {"host_band_gap_eV": 4.95, "stable_charges": null, "transition_levels": [{"charges": "0/-1", "above_valence_band_eV": null, "below_conduction_band_eV": null}, {"charges": "-1/-2", "above_valence_band_eV": null, "below_conduction_band_eV": null}, {"charges": "-2/-3", "above_valence_band_eV": 1.48, "below_conduction_band_eV": 3.46}]}, "ground_state": {"method": "r²SCAN", "program": "our DFT code", "energy_above_hull_meV_per_atom": 32, "magnetic_order": "none"}, "notes_on_the_results": {"notes": ["VASP then ran DD-RSH-CAM on two of the defect's structures and on the perfect cell, with the atoms held. Those are the states that were stable in r²SCAN or might become so, and the hybrid hasn't tested any other charge. The valence-band top is the perfect cell's highest level, moved by r²SCAN's step from its k-point to the true top, and the gap of 4.9 eV is DD-RSH-CAM's by our DFT code. DD-RSH-CAM's share of exact exchange falls from 100% at short range to 19% at long range, which is the inverse of the crystal's electronic permittivity, and is half way between at 0.3 Å. Where a band edge is made of d levels whose shell isn't full, DD-RSH-CAM's gap can be far too wide: by 1 to 3 eV in the monoxides from MnO to NiO (Liu et al., 2020, J. Phys.: Condens. Matter 32, 015502). In our tests it is 0.7 eV too wide in TiO₂, whose shell is empty, and in LiCoO₂, whose cobalt has no moment, it is 6.5 eV where HSE06 gives 4.2.", "As the Fermi level rises through the gap, the defect's charge seems to go from 0 to −1, then −2, then −3. (0/−1) isn't settled: at a charge of 0, a further hole may well be held like the one before it, but this method can't show by how much. (−1/−2) isn't settled: at a charge of −1, a further hole may well be held like the one before it, but this method can't show by how much. (−2/−3) lies 1.48 eV above the valence-band top and 3.46 eV below the conduction-band bottom. It isn't known whether the defect can turn positive.", "Counting from the valence-band top, the study from r²SCAN's energies, in HSE06's gap of 3.6 eV, has (0/−1) not settled; (−1/−2) not settled; (−2/−3) at 1.00 eV. That puts (−2/−3) 2.63 eV below HSE06's conduction-band bottom. That study's energy at a charge of −2 isn't plain r²SCAN's, whose self-interaction tends to spread a carrier. The trapped hole's energy is taken from its orbital, as calculated in the same structure without that carrier. Not all of that study's levels are settled.", "At a charge of −3, its 6 nearest O (at first 2.22 Å away) move about 0.05 Å outwards. At a charge of −2, with one unpaired electron and 81% of the atoms' spin on one Rh, its 6 nearest O (at first 2.22 Å away) move about 0.1 Å outwards.", "With self-interaction taken out, the study in r²SCAN traps a hole 1.00 eV from the valence-band top, at a charge of −2. Methods can differ by half an eV or more on such a carrier, even on one structure.", "The study in r²SCAN has these doubts, which the hybrid hasn't tested. With the Fermi level at the conduction-band bottom, Rh on Y's site and a distant vacancy of Rh together cost 1.6 eV less, so there this vacancy may turn into such a pair."], "on_the_method": {"known_error": "This sort of defect wasn't checked systematically, but donors' levels deeper than 0.1 eV were 0.4 eV from measured ones on average, and anion vacancies' 0.2 eV."}}, "run_times": {"this_property": ["Our DFT code, r²SCAN DFPT permittivity and Born charges with their ground state (20 atoms, 60 k-points, further k-points of its own for the field's response): 22 s on 16 vCPUs (Intel Xeon).", "Our DFT code, RPA@r²SCAN dielectric matrix at one q-point with its ground state (20 atoms, 2 k-points, 1,149 empty bands, 150 eV screening cutoff): 46 s on 16 vCPUs (Intel Xeon).", "Our DFT code, DD-RSH-CAM single point (20 atoms, 36 k-points): 2.2 min on 16 vCPUs (Intel Xeon).", "Our DFT code, DD-RSH-CAM's screened stand-in single point with band energies (20 atoms, 36 k-points, bands at 6 k-points): 5.9 min on 16 vCPUs (Intel Xeon).", "Our DFT code, r²SCAN single point (20 atoms, 36 k-points): 19 s on 4 vCPUs (Intel Xeon).", "Our DFT code, HSE06 single point with band energies (20 atoms, 36 k-points, bands at 6 k-points): 3.5 min on 16 vCPUs (Intel Xeon).", "Our DFT code, r²SCAN single point with band energies (20 atoms, 80 k-points, bands at 4 k-points): 24 s on 4 vCPUs (Intel Xeon).", "Our DFT code, r²SCAN DFPT Γ-point phonons, permittivity and Born charges with their ground state (20 atoms, 60 k-points, further k-points of its own for the field's response): 96 s on 16 vCPUs (Intel Xeon).", "pydefect, finite-size charge corrections, 36 runs: 2 to 4 s each on 4 vCPUs, summing to 85 s.", "Its runs, timed or not, include those on the perfect crystal, and the semilocal search for the defect's structures."]}}